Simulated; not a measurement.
{"formula": "La2SeF4", "space_group": "R-3m", "property": "relaxed structure and formation energy", "method": {"name": "r²SCAN", "program": "dft", "known_error": "On oxides and halides in our tests, it missed measured formation enthalpies by 0.07 eV per atom and volumes by 1% on average. Its competing phases and elements may have used one too. Put on one zero, their energies agreed within 0.13 meV per atom in nine of ten, but about one magnetic run in fifty ended in another state."}, "notes": ["A learned potential took the relaxation's first steps, and DFT finished it. No distortion of lower symmetry was looked for, except any that an order of spins or orbitals brings, so the crystal may be unstable against one.", "The hull is built from a list of measured and predicted phases of these elements, in the same method. Most of those were relaxed by a learned potential and then loosely by DFT, which in a few left the potential's cell as it was.", "A label such as F1 counts that element's sites, in the structure's order.", "The formation energy is relative to double hcp La, trigonal Se and F₂ molecules.", "Our list of phases has no other structure of this formula, so none was compared.", "The gap of a halide in r²SCAN is typically 25 to 35% too narrow, by our tests."], "structure": {"cell": {"a": 4.186, "c": 23.311}, "sites": [["La", "6c", 0, 0, 0.2429], ["Se", "3a", 0, 0, 0], ["F", "6c", 0, 0, 0.1389], ["F", "6c", 0, 0, 0.4317]], "relaxed_in": "r²SCAN", "before_relaxation": {"source": "a calculated one, made by putting other elements into a structure from the Materials Project or the Crystallography Open Database and relaxing it with the learned potential PET-OMat", "space_group": "R-3m", "cell": {"a": 4.215, "c": 23.339}, "sites": [["La", "6c", 0, 0, 0.2434], ["Se", "3a", 0, 0, 0], ["F", "6c", 0, 0, 0.1394], ["F", "6c", 0, 0, 0.4298]]}}, "values": {"formation_energy_eV_per_atom": -4.026, "energy_above_hull_meV_per_atom": 0, "cohesive_energy_eV_per_atom": 6.01, "band_gap_eV": 3.39, "gap_is_direct": true, "least_direct_gap_eV": 3.39, "density_g_per_cm3": 6.1, "volume_Å3_per_atom": 16.84, "magnetic_order": "none", "dimensions_of_bonding": 3, "is_polar": false, "nearest_neighbours_Å": {"La–F": 2.42, "La–Se": 3.21}, "neighbours": {"La": "7 F (4 at 2.42 and 3 at 2.67 Å) and 3 Se at 3.21 Å", "Se": "6 La at 3.21 Å", "F1": "4 La (1 at 2.42 and 3 at 2.67 Å)", "F2": "3 La at 2.42 Å"}, "lowest_mixture_of_other_formulas": [{"formula": "LaF3", "space_group": "P-3c1", "share_of_atoms": 0.571, "formation_energy_eV_per_atom": -4.508, "structure_is_from": "the Materials Project"}, {"formula": "LaSeF", "space_group": "P6_3/mmc", "share_of_atoms": 0.429, "formation_energy_eV_per_atom": -3.346, "structure_is_from": "the Materials Project"}], "energy_above_that_mixture_meV_per_atom": -16}, "notes_on_the_results": {"notes": ["Through its 3 Se and 7 F, La shares faces with 6 La, edges with 6 La, and corners with 3 La.", "The relaxed crystal is itself among the listed phases, one built by analogy with a form of Ce₂SeF₄.", "No moments survive from a start with parallel spins.", "The band gap is direct, at the zone-boundary point k = (0, 0, 1.5). Here k is in the reciprocal axes of the conventional cell."]}, "run_times": {"relaxation_and_ground_state": ["The learned potential PET-MAD, first guess at the structure, which DFT may not use (7 atoms): 13 s on 4 vCPUs (AMD EPYC).", "r²SCAN single point, 2 runs (7 atoms): 7 s (392 k-points) and 8 s (100 k-points, spin-polarised) on 4 vCPUs (AMD EPYC).", "r²SCAN relaxation (7 atoms, 100 k-points, 5 steps): 7 s on 4 vCPUs (AMD EPYC).", "r²SCAN single point with band energies, 3 runs (7 atoms, 100 k-points): from 5 s (bands at 68 k-points) to 6 s (bands at 13 k-points) on 4 vCPUs (AMD EPYC), summing to 17 s.", "Together these used 3.5 vCPU-minutes."]}}